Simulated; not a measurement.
{"formula": "Ti4CrPd3", "space_group": "P4/mmm", "property": "magnetic ground state among collinear orders", "method": {"name": "r²SCAN", "program": "dft", "known_error": "On metals of V to Ni other than oxides and halides in our tests, it told rightly whether a magnet has a net moment or is an antiferromagnet in 82 of 96, made strong magnets' net moments 14% too large on average, and gave moments to 13 of 22 that have no magnetic order. Its competing phases and elements may have used any of our builds. Put on one zero, their energies agreed within 0.13 meV per atom in nine of ten, but about one magnetic run in fifty ended in another state."}, "notes": ["The moments are spins alone, and a site's is that within a sphere whose radius is about 0.4 of its atom's shortest bond.", "A label such as Ti1 counts that element's sites, in the structure's order.", "The polarisation is averaged over about 0.1 eV.", "Moments that are too large can reverse the polarisation's sign, as they do in iron.", "r²SCAN puts the magnetic metals Cr, Fe and Co too low in energy beside many of their compounds, so one that has been made can seem unstable, most of all where that element is among its competing phases.", "In our tests r²SCAN made most magnetic metals' net moments too large, a few by over half. A weak moment can be several times too large, and even a large one may not be real."], "caution": "Some of these results are doubtful; see the notes after them.", "values": {"magnetic_order": "ferromagnetic", "kind_of_order_is_decided_in_this_method": false, "net_moment_μB_per_formula_unit": 2.95, "magnetisation_T": 0.28, "site_moments_μB": {"Ti1": -0.43, "Ti2": 0.82, "Cr": 1.78, "Pd1": 0.06, "Pd2": 0.04}, "spin_polarisation_at_fermi_level_percent": 5, "list_of_orders": [{"order": "parallel spins", "energy_meV_per_magnetic_atom": 0}, {"order": "spins opposed in none of the Ti2–Ti2 pairs at 2.94 Å, none at 3.68 Å and all of the Cr–Ti2 pairs at 5.62 Å", "energy_meV_per_magnetic_atom": 3.2}, {"order": "spins opposed in none of the Ti2–Ti2 pairs at 2.94 Å, all at 3.68 Å and half of the Cr–Ti2 pairs at 5.62 Å", "energy_meV_per_magnetic_atom": 6.9}]}, "structure": {"cell": {"a": 2.942, "c": 14.122}, "sites": [["Ti", "2g", 0, 0, 0.111], ["Ti", "2g", 0, 0, 0.3696], ["Cr", "1c", 0.5, 0.5, 0], ["Pd", "1d", 0.5, 0.5, 0.5], ["Pd", "2h", 0.5, 0.5, 0.2363]], "relaxed_in": "r²SCAN", "starting_structure": "a calculated one from the Alexandria database"}, "ground_state": {"method": "r²SCAN", "program": "dft", "energy_above_hull_meV_per_atom": 41}, "notes_on_the_results": {"notes": ["By their coarse meshes of k-points, the list's energies can be several meV off.", "The magnetic order is undecided, since the lowest states are too close to rank with confidence. One of them has a net moment of 1.9 μB per formula unit, and the values are for another. The opposed moments on Ti are too small to count in the order's name, and over 0.5 μB they would make it ferrimagnetic.", "This is the lowest state found from 17 collinear starts. The list's distances and energies, per Cr, are from rougher runs with fewer k-points, on the structure relaxed from parallel spins. With the two compared states relaxed and with the full k-points, the best other state lies 1.6 meV per Cr higher. The list leaves out further states, from +18.8 up."]}}